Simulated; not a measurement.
{"formula": "YScRhCu", "space_group": "F-43m", "property": "orbital make-up of the electronic states", "method": {"name": "r²SCAN, with Löwdin's projections of the states", "program": "our DFT code", "known_error": "In our tests on 61 crystals, our DFT code and VASP agreed within 0.05 eV on a centre and 1 point on a share nine times in ten, but another choice of orbitals often changes a share by 10 to 60% of itself, and typically moves a centre by 0.1 eV, or by 0.3 for an early metal's d and 0.7 for a metal's p."}, "notes": ["Our DFT code projects the states on free atoms' orbitals, made orthogonal by Löwdin's method, and our own script averages over energy, so counts and shares are approximate.", "A shell's centre is the mean energy of the middle 80% of its filled states, over all its element's atoms, and its marks are the means around their 10% and 90% points. Its count includes its share of the bonds, so a formally empty shell has one too.", "Energies are from the Fermi level, and states are counted down to −12 eV, or −17 for Y 4d and Sc 3d. A shell may have gaps between its marks, so its centre is a mean and needn't be a level. Weight in a distant band can pull a mark far out, and the centre too.", "Densities of states are of both spins, and are converged to about 5%, except beside narrow peaks and in dips. Those at the Fermi level are averaged over about 0.1 eV, so beside a steep edge they take in its tail.", "The rest of the states lies in shells that aren't named, such as most elements' outer s, or in no orbital, as between the atoms. Most metals' empty p shells aren't projected on, so their neighbours' counts and shares take in part of that weight.", "The d shells of Y and Sc are wide enough to take in part of the neighbours' states, so their weight in the filled states and at the Fermi level can be too high."], "structure": {"cell": {"a": 6.676}, "sites": [["Y", "4a", 0, 0, 0], ["Sc", "4b", 0.5, 0.5, 0.5], ["Rh", "4c", 0.25, 0.25, 0.25], ["Cu", "4d", 0.75, 0.75, 0.75]], "relaxed_in": "r²SCAN", "starting_structure": "a calculated one from the Alexandria database"}, "values": {"filled_shells": {"Y 4d": {"electrons_per_atom": 2.3, "centre_eV": -2.41, "lower_mark_eV": -4.2, "upper_mark_eV": -0.3}, "Sc 3d": {"electrons_per_atom": 1.7, "centre_eV": -2.08, "lower_mark_eV": -3.9, "upper_mark_eV": -0.3}, "Rh 4d": {"electrons_per_atom": 8.4, "centre_eV": -2.58, "lower_mark_eV": -3.6, "upper_mark_eV": -1.7}, "Cu 3d": {"electrons_per_atom": 9.7, "centre_eV": -3.3, "lower_mark_eV": -3.8, "upper_mark_eV": -2.4}}, "states_at_the_fermi_level_per_eV_per_atom": 0.61, "mean_states_per_eV_per_atom_in_ranges_from_the_fermi_level": {"−1.5 to 0 eV": 0.51, "−0.3 to 0 eV": 0.63, "0 to 0.3 eV": 0.59, "0 to 1.5 eV": 0.84}, "shares_at_the_fermi_level_percent": {"Y 4d": 28, "Sc 3d": 27, "Rh 4d": 13, "Cu 3d": 5, "the rest": 26}, "states_at_the_fermi_level_per_eV_per_atom_of_its_element": {"Y 4d": 0.69, "Sc 3d": 0.67, "Rh 4d": 0.33, "Cu 3d": 0.12}}, "ground_state": {"method": "r²SCAN", "program": "our DFT code", "energy_above_hull_meV_per_atom": 89, "magnetic_order": "none"}, "notes_on_the_results": {"notes": ["Within 1.5 eV of the Fermi level the density of states, per eV and atom and averaged over about 0.1 eV, is highest (1.56) at the upper end of that range. Within 1.5 eV of the Fermi level it is lowest (0.22) at −0.95 eV."]}, "run_times": {"this_property": ["Our DFT code, r²SCAN single point with density of states (4 atoms, 9×9×9 k-mesh, 17×17×17 k-mesh for the density of states): 15 s on 4 vCPUs (AMD EPYC)."]}}